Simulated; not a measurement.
{"formula": "Cr3SeI7", "space_group": "P3m1", "property": "Bader charges", "method": {"name": "r²SCAN+U+rVV10 (U = 1 eV on Cr), with Bader's analysis of the density", "program": "our DFT code", "known_error": "In our tests on over 100 crystals, our DFT code's and VASP's mean charges of an element differed by 0.01 e in the median, and by about 0.3 e at most, in perchlorates, where our DFT code's match a calculation with all the electrons."}, "notes": ["A Bader charge is not an oxidation state: in a salt it's usually smaller, and in an alloy it also counts how the atoms share the space.", "Our own script averages the atoms' charges, and gives any maximum of the density on a bond between two like atoms of a non-metal or metalloid to those atoms.", "The values leave out spin–orbit coupling.", "The remaining notes are on the crystal's structure and ground state.", "In our tests on five chlorides and bromides, the gap in r²SCAN with a U was up to 1.5 eV too narrow.", "With spin–orbit coupling a gap in r²SCAN+U+rVV10 is usually too narrow, so it needn't be nearer the real one than the gap without.", "r²SCAN+U+rVV10 can choose the wrong magnetic order, or give one to a crystal that really has none."], "structure": {"cell": {"a": 7.837, "c": 6.524}, "sites": [["Cr", "3d", 0.1604, 0.8396, 0], ["Se", "1a", 0, 0, 0.1959], ["I", "1b", "1/3", "2/3", 0.7588], ["I", "3d", 0.4984, 0.5016, 0.2363], ["I", "3d", 0.8366, 0.1634, 0.7512]], "relaxed_in": "r²SCAN+U+rVV10 (U = 1 eV on Cr)", "starting_structure": "a calculated one, made by putting other elements into a structure from the Materials Project or the Crystallography Open Database and relaxing it with the learned potential PET-OMat"}, "values": {"mean_charges_e": {"Cr": 1.24, "Se": -0.71, "I": -0.43}, "mean_basin_volumes_Å3": {"Cr": 11.7, "Se": 31.9, "I": 40.0}}, "ground_state": {"method": "r²SCAN+U+rVV10", "program": "our DFT code", "energy_above_hull_meV_per_atom": 28, "magnetic_order": "ferromagnetic"}, "run_times": {"this_property": ["Our DFT code, r²SCAN+U+rVV10 single point with Bader charges (11 atoms, 150 k-points, spin-polarised): 58 s on 16 vCPUs (Intel Xeon)."]}}